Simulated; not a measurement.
{"formula": "Ti6NiRh5", "space_group": "Immm", "property": "orbital make-up of the electronic states", "method": {"name": "r²SCAN, with Löwdin's projections of the states", "program": "our DFT code", "known_error": "In our tests on 61 crystals, our DFT code and VASP agreed within 0.05 eV on a centre and 1 point on a share nine times in ten, but another choice of orbitals often changes a share by 10 to 60% of itself, and typically moves a centre by 0.1 eV, or by 0.3 for an early metal's d and 0.7 for a metal's p."}, "notes": ["Our DFT code projects the states on free atoms' orbitals, made orthogonal by Löwdin's method, and our own script averages over energy, so counts and shares are approximate.", "A shell's centre is the mean energy of the middle 80% of its filled states, over all its element's atoms, and its marks are the means around their 10% and 90% points. Its count includes its share of the bonds, so a formally empty shell has one too.", "Energies are from the Fermi level, and states are counted down to −12 eV, or −17 for Ti 3d. A shell may have gaps between its marks, so its centre is a mean and needn't be a level. Weight in a distant band can pull a mark far out, and the centre too.", "Densities of states are of both spins, and are converged to about 5%, except beside narrow peaks and in dips. Those at the Fermi level are averaged over about 0.1 eV, so beside a steep edge they take in its tail.", "The rest of the states lies in shells that aren't named, such as most elements' outer s, or in no orbital, as between the atoms. Most metals' empty p shells aren't projected on, so their neighbours' counts and shares take in part of that weight."], "caution": "The crystal's structure or ground state is in some doubt; see the notes after the results.", "structure": {"cell": {"a": 4.145, "b": 6.744, "c": 12.453}, "sites": [["Ti", "4g", 0, 0.2466, 0], ["Ti", "8l", 0, 0.2516, 0.3355], ["Ni", "2b", 0, 0.5, 0.5], ["Rh", "2c", 0.5, 0.5, 0], ["Rh", "4i", 0, 0, 0.1624], ["Rh", "4j", 0.5, 0, 0.331]], "relaxed_in": "r²SCAN", "starting_structure": "a calculated one from the Alexandria database"}, "values": {"filled_shells": {"Ti 3d": {"electrons_per_atom": 2.8, "centre_eV": -2.54, "lower_mark_eV": -4.8, "upper_mark_eV": -0.3}, "Ni 3d": {"electrons_per_atom": 8.8, "centre_eV": -2.46, "lower_mark_eV": -3.8, "upper_mark_eV": -1.3}, "Rh 4d": {"electrons_per_atom": 8.3, "centre_eV": -3.55, "lower_mark_eV": -4.9, "upper_mark_eV": -1.9}}, "states_at_the_fermi_level_per_eV_per_atom": 1.07, "mean_states_per_eV_per_atom_in_ranges_from_the_fermi_level": {"−1.5 to 0 eV": 0.58, "−0.3 to 0 eV": 0.83, "0 to 0.3 eV": 1.3, "0 to 1.5 eV": 1.5}, "shares_at_the_fermi_level_percent": {"Ti 3d": 67, "Rh 4d": 18, "Ni 3d": 6, "the rest": 9}, "states_at_the_fermi_level_per_eV_per_atom_of_its_element": {"Ti 3d": 1.43, "Ni 3d": 0.77, "Rh 4d": 0.47}}, "ground_state": {"method": "r²SCAN", "program": "our DFT code", "energy_above_hull_meV_per_atom": 39, "magnetic_order": "antiferromagnetic"}, "notes_on_the_results": {"notes": ["Within 1.5 eV of the Fermi level the density of states, per eV and atom and averaged over about 0.1 eV, is highest (1.96) at +1.30 eV. Within 1.5 eV of the Fermi level it is lowest (0.43) at −1.40 eV.", "The remaining notes are on the crystal's structure and ground state.", "DFT often gives a metal weak moments that the real one lacks, so this one's may not be real."]}, "run_times": {"this_property": ["Our DFT code, r²SCAN single point with density of states (24 atoms, 162 k-points, 960-point k-mesh for the density of states, spin-polarised): 6.3 min on 16 vCPUs (AMD EPYC)."]}}